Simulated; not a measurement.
{"formula": "Ti3Ir", "space_group": "Pm-3n", "property": "electron–phonon coupling and superconductivity", "method": {"name": "An attempt at harmonic phonons and their coupling to the electrons by linear response in r²SCAN, without spin–orbit coupling", "program": "dft", "known_error": "In our tests, several metals that have been made had an imaginary phonon in PBEsol, and of the 48 that didn't, three had one in r²SCAN."}, "notes": ["The run wasn't on the structure given, but on the one to which it relaxes again in r²SCAN without moments."], "caution": "The crystal's structure or ground state is in some doubt; see the notes after the results.", "values": {"electron_phonon_coupling_lambda": null, "superconducting_temperature_K": null}, "structure": {"cell": {"a": 5.004}, "sites": [["Ti", "6c", 0.25, 0, 0.5], ["Ir", "2a", 0, 0, 0]], "relaxed_in": "r²SCAN", "starting_structure": "a measured one from the Crystallography Open Database"}, "measured": ["The measured electron–phonon coupling is 0.65, by McMillan's formula from the critical temperature, on a polycrystal (Mandal et al., arXiv:2011.02350, 2020).", "The measured superconducting critical temperature is 4.3 K, by magnetisation, on a polycrystal (Mandal et al., arXiv:2011.02350, 2020).", "The measured Sommerfeld coefficient is 22.5 mJ/K² per mole of formula units, from the heat capacity, on a polycrystal (Mandal et al., arXiv:2011.02350, 2020).", "The coupling isn't measured directly. It is fitted to a tunnelling spectrum, or worked out from the critical temperature with an assumed Coulomb repulsion.", "A measured coefficient includes the enhancement of the electrons' mass by phonons and by spin fluctuations."], "ground_state": {"method": "r²SCAN", "program": "dft", "energy_above_hull_meV_per_atom": 0, "magnetic_order": "ferrimagnetic"}, "notes_on_the_results": {"notes": ["No value is given. The ground state has moments, which a run in PBEsol didn't keep, and this calculation is of the crystal without them.", "In r²SCAN it has an imaginary harmonic phonon, of 6.3i meV at q = (0.33, 0, 0) in the reciprocal axes of the cell that is given. The crystal may distort, or be held by its atoms' own motion, or the functional may be wrong. Over the two modes of that frequency, Ti has 94% of the atoms' mean square displacement. Of the mean square motion between Ti and its nearest neighbours (Ti), nearly all is across the bonds. The run stops at the first phonon past about 2.5i meV, so any that it hadn't reached may be more strongly imaginary.", "The remaining notes are on the crystal's structure and ground state.", "DFT often gives a metal weak moments that the real one lacks, so this one's may not be real."]}, "run_times": {"this_property": ["r²SCAN single point, 2 runs (8 atoms): 7 s (5×5×5 k-mesh) and 8 s (686 k-points) on 4 vCPUs (AMD EPYC).", "r²SCAN relaxation (8 atoms, 500 k-points, 5 steps): 13 s on 4 vCPUs (AMD EPYC).", "r²SCAN DFPT electron–phonon coupling with its ground state, Boltzmann resistivity and Eliashberg equations, stopped early after an imaginary phonon (8 atoms, 6×6×6 k-mesh, 3×3×3 q-mesh): 4.1 min on 60 vCPUs (AMD EPYC).", "Together these used 4.1 vCPU-hours."]}}